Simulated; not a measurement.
{"formula": "CuMg4O5", "space_group": "I4/mmm", "property": "lattice thermal conductivity", "of": {"temperature_K": 300}, "method": {"name": "harmonic phonons by finite displacements in r²SCAN", "program": "Our DFT code for the forces and phonopy 4.13 for the interpolation, with our own scripts for the force constants and sums", "known_error": "In our tests of r²SCAN, 11 of 136 crystals with a measured structure had an imaginary mode, and in 7 crystals whose lowest mode was at 20i to 73i cm⁻¹, VASP's lay within 9 cm⁻¹ of it."}, "notes": ["The electrons are smeared by 0.15 eV, which weakens any anomaly that comes from the Fermi surface.", "The k-points can move a metal's low modes far: in our tests a denser mesh raised one by half in one metal, and made a large imaginary one real in another.", "The spectrum is that of this magnetic state, and weak moments that the real metal lacks could hide an instability.", "Wavevectors q are in the reciprocal axes of the conventional cell.", "The remaining notes are on the crystal's structure and ground state.", "Without a U, r²SCAN can turn an insulating oxide or halide with moments into a metal.", "r²SCAN can give a metal moments that are too large, or that the real one lacks, and can choose the wrong order."], "caution": "Some of these results are doubtful; see the notes after them.", "values": {"conductivity_W_per_m_K": null}, "structure": {"cell": {"a": 2.984, "c": 20.876}, "sites": [["Cu", "2a", 0, 0, 0], ["Mg", "4e", 0, 0, 0.1999], ["Mg", "4e", 0, 0, 0.4019], ["O", "2b", 0, 0, 0.5], ["O", "4e", 0, 0, 0.0997], ["O", "4e", 0, 0, 0.3004]], "relaxed_in": "r²SCAN", "starting_structure": "a calculated one from the Materials Project"}, "ground_state": {"method": "r²SCAN", "program": "our DFT code", "energy_above_hull_meV_per_atom": 38, "magnetic_order": "ferromagnetic", "kind_of_order_is_decided_in_this_method": false}, "notes_on_the_results": {"notes": ["No conductivity was calculated, since the Boltzmann equation needs every phonon to be real.", "The imaginary modes weren't calculated again with more k-points, although too few can make one where the bands are steep.", "There are imaginary modes at 5 of the 10 wavevectors that were calculated. The lowest calculated mode is 543i cm⁻¹ at q = (1/2, 0, 1/2). It has 100% of its kinetic energy on O, and moves the atoms mostly perpendicular to c. O moves furthest. So in r²SCAN the crystal would distort at 0 K, but that functional can invent such a mode in a magnetic metal. In our test it gave a stable ferromagnet (hcp Co) a mode of about 250i cm⁻¹ in two codes, where PBEsol has a real one at 266 cm⁻¹.", "The remaining notes are on the crystal's structure and ground state.", "Learned potentials relaxed some other structures of this formula and put them higher, and DFT didn't calculate them, so one may still be lower.", "The magnetic order is undecided, since the lowest states are too close to rank with confidence.", "The Cu ions lie on a symmetry axis and, by a rough count from the net moment, may have their d level partly filled, and no run started from a Jahn–Teller distortion that alternates from ion to ion. So r²SCAN could have missed a gap that needs such a distortion, or an order of the orbitals or charges."]}, "run_times": {"this_property": ["Our DFT code, r²SCAN single point (10 atoms, 1,024 k-points, spin-polarised): 35 s on 4 vCPUs (AMD EPYC).", "Our DFT code, r²SCAN single point, 67 runs (spin-polarised): from 44 s (10 atoms, 1,024 k-points) to 6.1 min (40 atoms, 256 k-points) on 16 vCPUs, summing to 3.0 h.", "phonopy, phonon spectrum and thermal properties from given force constants (10 atoms): 2 s on 4 vCPUs (Intel Xeon).", "phonopy, phonon density of states from given force constants (10 atoms): 2 s on 4 vCPUs (Intel Xeon).", "Together these used 48 vCPU-hours."]}}